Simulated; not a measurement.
{"formula": "Cr2Ni9Ir", "space_group": "P-1", "property": "Bader charges", "method": {"name": "r²SCAN, with Bader's analysis of the density", "program": "our DFT code", "known_error": "In our tests on over 100 crystals, our DFT code's and VASP's mean charges of an element differed by 0.01 e in the median, and by about 0.3 e at most, in perchlorates, where our DFT code's match a calculation with all the electrons."}, "notes": ["Sites are numbered by element in the order of the structure's list, and are given only where an element's atoms differ by 0.05 e or more.", "A Bader charge is not an oxidation state: in a salt it's usually smaller, and in an alloy it also counts how the atoms share the space.", "Our own script averages the atoms' charges, and gives any maximum of the density on a bond between two like atoms of a non-metal or metalloid to those atoms.", "Electrons between the atoms, as in an electride, count as an atom's unless the density has a maximum there.", "The values leave out spin–orbit coupling.", "The remaining notes are on the crystal's structure and ground state.", "r²SCAN puts the magnetic metals Cr, Fe and Co too low in energy beside many of their compounds, so one that has been made can seem unstable, most of all where that element is among its competing phases.", "r²SCAN can give a metal moments that are too large, or that the real one lacks, and can choose the wrong order."], "values": {"mean_charges_e": {"Cr": 0.81, "Ni": -0.1, "Ir": -0.72}, "charges_of_unlike_sites_e": {"Ni1": -0.26, "Ni2": 0.02, "Ni3": -0.18, "Ni4": -0.08, "Ni5": -0.08}, "mean_basin_volumes_Å3": {"Cr": 9.8, "Ni": 11.0, "Ir": 16.4}}, "structure": {"cell": {"a": 4.355, "b": 5.621, "c": 6.151, "alpha": 111.25, "beta": 90.02, "gamma": 104.98}, "sites": [["Cr", "2i", 0.4158, 0.7474, 0.9191], ["Ni", "1a", 0, 0, 0], ["Ni", "2i", 0.0821, 0.7524, 0.5851], ["Ni", "2i", 0.1649, 0.5032, 0.166], ["Ni", "2i", 0.2452, 0.2407, 0.7515], ["Ni", "2i", 0.3285, 0.9965, 0.3377], ["Ir", "1h", 0.5, 0.5, 0.5]], "relaxed_in": "r²SCAN", "starting_structure": "a calculated one from the Alexandria database"}, "ground_state": {"method": "r²SCAN", "program": "our DFT code", "energy_above_hull_meV_per_atom": 63, "magnetic_order": "ferrimagnetic"}, "run_times": {"this_property": ["Our DFT code, r²SCAN single point with Bader charges (24 atoms, 336 k-points, spin-polarised): 12 min on 16 vCPUs (Intel Xeon)."]}}